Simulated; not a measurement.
{"formula": "BaCeSe4", "space_group": "C2/m", "property": "electric field gradients and quadrupole couplings", "method": {"name": "r²SCAN+rVV10", "program": "dft", "known_error": "In our tests on 74 crystals, none a known magnet or with a U, 83 quadrupole couplings lay typically 10% from the measured ones, but small ones can be far off, and in four salts with nearly degenerate d orbitals Fe's Mössbauer splittings were mostly 1.6 to 3 times too large."}, "notes": ["The gradients are for atoms at rest. Vzz is the tensor's principal value of largest size. A coupling is the size of eQVzz/h, for the isotope's tabulated quadrupole moment Q (Stone, IAEA, INDC(NDS)-0833, 2021). A site's number counts its element's sites in the structure's order.", "Spin–orbit coupling is left out, which can move the gradients at and beside Ce. In our tests it moved some heavy elements' by next to nothing, and Bi's in Bi₂Se₃ by over half.", "The gradients are those of the magnetic state, whose order, uneven filling of the orbitals or slight distortion can give a site a gradient or an asymmetry that the structure's symmetry forbids. Where it makes a site's atoms differ, the largest is given. An NQR line leaves out the hyperfine field of that order, which would split it.", "The remaining notes are on the crystal's structure and ground state.", "r²SCAN leaves the 4f electron of trivalent Ce at the Fermi level, which can make an insulator a metal. A partly filled 4f shell has several states in r²SCAN, and a calculation can end in one that is up to 0.1 eV per atom above the lowest."], "caution": "Some of these results are doubtful; see the notes after them.", "structure": {"cell": {"a": 15.477, "b": 5.745, "c": 9.972, "beta": 130.28}, "sites": [["Ba", "4i", 0.1029, 0, 0.4042], ["Ce", "4i", 0.3627, 0, 0.9961], ["Se", "4i", 0.0889, 0, 0.0341], ["Se", "4i", 0.3883, 0, 0.728], ["Se", "8j", 0.1441, 0.2538, 0.7454]], "relaxed_in": "r²SCAN+rVV10", "starting_structure": "a calculated one, made by putting other elements into a structure from the Materials Project or the Crystallography Open Database and relaxing it with the learned potential PET-OMat"}, "values": {"sites": {"Ba": {"Vzz_1e21_V_per_m2": 4.2, "asymmetry": 0.93, "Vzz_axis": "along a", "isotope": "137Ba", "quadrupole_coupling_size_MHz": 24.0, "highest_NQR_line_MHz": 13.6}, "Ce": {"Vzz_1e21_V_per_m2": null}, "Se1": {"Vzz_1e21_V_per_m2": 51.9, "asymmetry": 0.18}, "Se2": {"Vzz_1e21_V_per_m2": -5.18, "asymmetry": 0.5}, "Se3": {"Vzz_1e21_V_per_m2": 41.7, "asymmetry": 0.07}}}, "ground_state": {"method": "r²SCAN+rVV10", "program": "dft", "energy_above_hull_meV_per_atom": 0, "magnetic_order": "antiferromagnetic"}, "notes_on_the_results": {"notes": ["In 10²¹ V/m², Vzz comes out as +4.13 (asymmetry 0.41) at Ce. That isn't given as a value, since the f shell may be partly filled, and this calculation can't be relied on for which of its orbitals are filled.", "At Se1, Se2 and Se3, a coarser mesh of k-points may change the gradient by up to a quarter, or by 0.04 × 10²¹ V/m² where it is small.", "Where the asymmetry is near 1, Vzz's sign and axis say little.", "The remaining notes are on the crystal's structure and ground state.", "Only some starts reach its moments, and DFT often gives such a metal moments that the real one lacks, so this one's may not be real.", "Against the structure on which the magnetic orders were first compared, the lowest one's relaxation strains the crystal by up to 1.3% and shifts atoms by up to 0.04 Å."]}, "run_times": {"this_property": ["r²SCAN+rVV10 single point with electric field gradients, 2 runs (24 atoms, spin-polarised): 11 min (320 k-points) and 36 min (144 k-points) on 32 vCPUs (Intel Xeon)."]}}